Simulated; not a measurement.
{"series": "A free film of a compound in the phase monoclinic (P2₁/c) with (-111) faces, 3 layers of cations thick, with its lattice free, bare", "what_changes": "the compound", "about": "These values are gathered from the members' own records, and the series may have further members that aren't given here. A pair of members is compared in the methods that have both. The methods disagree on it if two put it in opposite orders, each by more than any stated margin, and it's otherwise too close to tell if one is within that margin. Signs are counted likewise. A percentage is null where the mean size is within the margin. Agreement between methods doesn't show that they're right.", "quantities": [{"quantity": "the mean surface energy of its two faces, in J/m²", "methods_and_checks": ["Single points, in VASP unless another code is named, on r²SCAN+rVV10 structures that the learned potential PET-MAD searched, at 0 K with static nuclei. One-shot HSE06 is HSE06's energy and levels on r²SCAN+rVV10's orbitals, without self-consistency. r²SCAN+rVV10's bare surface energies, as means over Wulff shapes, against 17 measured on oxides, nearly all by calorimetry on powders: 28% off on average (our mark is 25%), and 7 are too large in size; the changes between them are 79% off (mark 50%), and 37 of 49 go the right way. This missed our marks. The measurements disagree too: monoclinic ZrO2 has 3.45 J/m² by its heat of solution (Radha et al., 2009), and 1.93 by that of adsorbing water (Drazin and Castro, 2015). r²SCAN+rVV10's shifts of the outer atoms, against 18 from diffraction on TiO2, Al2O3, MgO and ZnO: 64% off on average (our mark is 40%), and 12 are too large in size; 16 of 18 have the right sign. This missed our marks. A search with twice the effort, from another seed, found a lower form, by over 0.02 J/m², in 0 of 40 bare films that keep their phase. The largest gain was 0.00 J/m², or 0% of their mean surface energy. The records give the forms so found, but a film with no such start may have missed as much."], "members": [{"member": "HfO2", "r²SCAN+rVV10": 1.451, "r²SCAN": 1.227, "PBEsol": 1.128, "LDA": 1.3, "one-shot HSE06": 1.087, "HSE06": 1.083}, {"member": "ZrO2", "r²SCAN+rVV10": 1.312, "r²SCAN": 1.106, "PBEsol": 1.018, "LDA": 1.19, "one-shot HSE06": 0.991, "HSE06": 0.99}, {"member": "Hf0.5Zr0.5O2", "r²SCAN+rVV10": 1.377, "r²SCAN": 1.162, "PBEsol": 1.07, "LDA": 1.243, "one-shot HSE06": 1.034, "HSE06": 1.032}], "agreement": {"margin": 0.02, "all methods": {"on_each_member's_sign": {"agree": 3, "disagree": 0}, "on_each_pair's_order": {"agree": 3, "disagree": 0}}, "r²SCAN against r²SCAN+rVV10": {"on_each_member's_sign": {"agree": 3, "disagree": 0}, "on_each_pair's_order": {"agree": 3, "disagree": 0}, "mean_difference": -0.215, "mean_absolute_difference_as_percent_of_the_mean_size": 15.6, "mean_absolute_difference_in_changes_between_members_as_percent_of_their_mean_size": 12.9}, "PBEsol against r²SCAN+rVV10": {"on_each_member's_sign": {"agree": 3, "disagree": 0}, "on_each_pair's_order": {"agree": 3, "disagree": 0}, "mean_difference": -0.308, "mean_absolute_difference_as_percent_of_the_mean_size": 22.3, "mean_absolute_difference_in_changes_between_members_as_percent_of_their_mean_size": 20.9}, "LDA against r²SCAN+rVV10": {"on_each_member's_sign": {"agree": 3, "disagree": 0}, "on_each_pair's_order": {"agree": 3, "disagree": 0}, "mean_difference": -0.136, "mean_absolute_difference_as_percent_of_the_mean_size": 9.8, "mean_absolute_difference_in_changes_between_members_as_percent_of_their_mean_size": 20.9}, "one-shot HSE06 against r²SCAN+rVV10": {"on_each_member's_sign": {"agree": 3, "disagree": 0}, "on_each_pair's_order": {"agree": 3, "disagree": 0}, "mean_difference": -0.343, "mean_absolute_difference_as_percent_of_the_mean_size": 24.8, "mean_absolute_difference_in_changes_between_members_as_percent_of_their_mean_size": 30.9}, "HSE06 against r²SCAN+rVV10": {"on_each_member's_sign": {"agree": 3, "disagree": 0}, "on_each_pair's_order": {"agree": 3, "disagree": 0}, "mean_difference": -0.345, "mean_absolute_difference_as_percent_of_the_mean_size": 25.0, "mean_absolute_difference_in_changes_between_members_as_percent_of_their_mean_size": 33.1}}}, {"quantity": "the film's energy over the compound's usual crystal, in meV per cation", "methods_and_checks": ["Single points, in VASP unless another code is named, on r²SCAN+rVV10 structures that the learned potential PET-MAD searched, at 0 K with static nuclei. One-shot HSE06 is HSE06's energy and levels on r²SCAN+rVV10's orbitals, without self-consistency. r²SCAN+rVV10's bare surface energies, as means over Wulff shapes, against 17 measured on oxides, nearly all by calorimetry on powders: 28% off on average (our mark is 25%), and 7 are too large in size; the changes between them are 79% off (mark 50%), and 37 of 49 go the right way. This missed our marks. The measurements disagree too: monoclinic ZrO2 has 3.45 J/m² by its heat of solution (Radha et al., 2009), and 1.93 by that of adsorbing water (Drazin and Castro, 2015). r²SCAN+rVV10's shifts of the outer atoms, against 18 from diffraction on TiO2, Al2O3, MgO and ZnO: 64% off on average (our mark is 40%), and 12 are too large in size; 16 of 18 have the right sign. This missed our marks. A search with twice the effort, from another seed, found a lower form, by over 0.02 J/m², in 0 of 40 bare films that keep their phase. The largest gain was 0.00 J/m², or 0% of their mean surface energy. The records give the forms so found, but a film with no such start may have missed as much."], "members": [{"member": "HfO2", "r²SCAN+rVV10": 657.3, "r²SCAN": 555.9, "PBEsol": 511.3, "LDA": 589.1, "one-shot HSE06": 492.5, "HSE06": 490.7}, {"member": "ZrO2", "r²SCAN+rVV10": 605.9, "r²SCAN": 510.7, "PBEsol": 470.0, "LDA": 549.5, "one-shot HSE06": 457.7, "HSE06": 457.3}, {"member": "Hf0.5Zr0.5O2", "r²SCAN+rVV10": 629.9, "r²SCAN": 531.5, "PBEsol": 489.4, "LDA": 568.3, "one-shot HSE06": 473.0, "HSE06": 471.9}], "agreement": {"margin": 5.0, "all methods": {"on_each_member's_sign": {"agree": 3, "disagree": 0}, "on_each_pair's_order": {"agree": 3, "disagree": 0}}, "r²SCAN against r²SCAN+rVV10": {"on_each_member's_sign": {"agree": 3, "disagree": 0}, "on_each_pair's_order": {"agree": 3, "disagree": 0}, "mean_difference": -98.3, "mean_absolute_difference_as_percent_of_the_mean_size": 15.6, "mean_absolute_difference_in_changes_between_members_as_percent_of_their_mean_size": 12.1}, "PBEsol against r²SCAN+rVV10": {"on_each_member's_sign": {"agree": 3, "disagree": 0}, "on_each_pair's_order": {"agree": 3, "disagree": 0}, "mean_difference": -141.0, "mean_absolute_difference_as_percent_of_the_mean_size": 22.3, "mean_absolute_difference_in_changes_between_members_as_percent_of_their_mean_size": 19.6}, "LDA against r²SCAN+rVV10": {"on_each_member's_sign": {"agree": 3, "disagree": 0}, "on_each_pair's_order": {"agree": 3, "disagree": 0}, "mean_difference": -62.1, "mean_absolute_difference_as_percent_of_the_mean_size": 9.8, "mean_absolute_difference_in_changes_between_members_as_percent_of_their_mean_size": 23.0}, "one-shot HSE06 against r²SCAN+rVV10": {"on_each_member's_sign": {"agree": 3, "disagree": 0}, "on_each_pair's_order": {"agree": 3, "disagree": 0}, "mean_difference": -157.0, "mean_absolute_difference_as_percent_of_the_mean_size": 24.8, "mean_absolute_difference_in_changes_between_members_as_percent_of_their_mean_size": 32.3}, "HSE06 against r²SCAN+rVV10": {"on_each_member's_sign": {"agree": 3, "disagree": 0}, "on_each_pair's_order": {"agree": 3, "disagree": 0}, "mean_difference": -158.0, "mean_absolute_difference_as_percent_of_the_mean_size": 25.0, "mean_absolute_difference_in_changes_between_members_as_percent_of_their_mean_size": 35.0}}}, {"quantity": "the film's gap, in eV", "methods_and_checks": ["Single points, in VASP unless another code is named, on r²SCAN+rVV10 structures that the learned potential PET-MAD searched, at 0 K with static nuclei. One-shot HSE06 is HSE06's energy and levels on r²SCAN+rVV10's orbitals, without self-consistency. The crystals' ionisation energies in HSE06, one-shot or self-consistent, against 9 from photoemission on oxides and GaN: 7% off on average (our mark is 10%), and 3 are too large in size; the changes between them are 71% off (mark 50%), and 24 of 27 go the right way. This missed our marks. A search with twice the effort, from another seed, found a lower form, by over 0.02 J/m², in 0 of 40 bare films that keep their phase. The largest gain was 0.00 J/m², or 0% of their mean surface energy. The records give the forms so found, but a film with no such start may have missed as much. One-shot gaps are wider than self-consistent ones by 10% in TiO2, 32% in CeO2, and within 5% of them in our other compounds that had both."], "members": [{"member": "HfO2", "r²SCAN+rVV10": 4.37, "one-shot HSE06": 5.59, "HSE06": 5.48}, {"member": "ZrO2", "r²SCAN+rVV10": 4.08, "one-shot HSE06": 5.26, "HSE06": 5.16}, {"member": "Hf0.5Zr0.5O2", "r²SCAN+rVV10": 4.13, "one-shot HSE06": 5.33, "HSE06": 5.23}], "agreement": {"margin": 0.05, "all methods": {"on_each_member's_sign": {"agree": 3, "disagree": 0}, "on_each_pair's_order": {"agree": 2, "disagree": 0, "too_close_to_tell": 1}}, "one-shot HSE06 against r²SCAN+rVV10": {"on_each_member's_sign": {"agree": 3, "disagree": 0}, "on_each_pair's_order": {"agree": 2, "disagree": 0, "too_close_to_tell": 1}, "mean_difference": 1.2, "mean_absolute_difference_as_percent_of_the_mean_size": 28.6, "mean_absolute_difference_in_changes_between_members_as_percent_of_their_mean_size": 13.8}, "HSE06 against r²SCAN+rVV10": {"on_each_member's_sign": {"agree": 3, "disagree": 0}, "on_each_pair's_order": {"agree": 2, "disagree": 0, "too_close_to_tell": 1}, "mean_difference": 1.1, "mean_absolute_difference_as_percent_of_the_mean_size": 26.2, "mean_absolute_difference_in_changes_between_members_as_percent_of_their_mean_size": 10.3}}}, {"quantity": "the crystal's ionisation energy through the film's faces, as their mean, in eV", "methods_and_checks": ["Single points, in VASP unless another code is named, on r²SCAN+rVV10 structures that the learned potential PET-MAD searched, at 0 K with static nuclei. One-shot HSE06 is HSE06's energy and levels on r²SCAN+rVV10's orbitals, without self-consistency. The crystals' ionisation energies in HSE06, one-shot or self-consistent, against 9 from photoemission on oxides and GaN: 7% off on average (our mark is 10%), and 3 are too large in size; the changes between them are 71% off (mark 50%), and 24 of 27 go the right way. This missed our marks. A search with twice the effort, from another seed, found a lower form, by over 0.02 J/m², in 0 of 40 bare films that keep their phase. The largest gain was 0.00 J/m², or 0% of their mean surface energy. The records give the forms so found, but a film with no such start may have missed as much. One-shot gaps are wider than self-consistent ones by 10% in TiO2, 32% in CeO2, and within 5% of them in our other compounds that had both."], "members": [{"member": "HfO2", "r²SCAN+rVV10": 7.27, "one-shot HSE06": 8.01, "HSE06": 7.97}, {"member": "ZrO2", "r²SCAN+rVV10": 7.16, "one-shot HSE06": 7.89, "HSE06": 7.85}, {"member": "Hf0.5Zr0.5O2", "r²SCAN+rVV10": 7.2, "one-shot HSE06": 7.93, "HSE06": 7.9}], "agreement": {"margin": 0.05, "all methods": {"on_each_member's_sign": {"agree": 3, "disagree": 0}, "on_each_pair's_order": {"agree": 2, "disagree": 0, "too_close_to_tell": 1}}, "one-shot HSE06 against r²SCAN+rVV10": {"on_each_member's_sign": {"agree": 3, "disagree": 0}, "on_each_pair's_order": {"agree": 2, "disagree": 0, "too_close_to_tell": 1}, "mean_difference": 0.733, "mean_absolute_difference_as_percent_of_the_mean_size": 10.2, "mean_absolute_difference_in_changes_between_members_as_percent_of_their_mean_size": 9.1}, "HSE06 against r²SCAN+rVV10": {"on_each_member's_sign": {"agree": 3, "disagree": 0}, "on_each_pair's_order": {"agree": 2, "disagree": 0, "too_close_to_tell": 1}, "mean_difference": 0.697, "mean_absolute_difference_as_percent_of_the_mean_size": 9.7, "mean_absolute_difference_in_changes_between_members_as_percent_of_their_mean_size": 9.1}}}, {"quantity": "the mean strain of the free lattice, in per cent", "methods_and_checks": ["Single points, in VASP unless another code is named, on r²SCAN+rVV10 structures that the learned potential PET-MAD searched, at 0 K with static nuclei. One-shot HSE06 is HSE06's energy and levels on r²SCAN+rVV10's orbitals, without self-consistency. It hasn't been checked against measurements. A search with twice the effort, from another seed, found a lower form, by over 0.02 J/m², in 0 of 40 bare films that keep their phase. The largest gain was 0.00 J/m², or 0% of their mean surface energy. The records give the forms so found, but a film with no such start may have missed as much."], "members": [{"member": "HfO2", "r²SCAN+rVV10": -1.42}, {"member": "ZrO2", "r²SCAN+rVV10": -1.41}, {"member": "Hf0.5Zr0.5O2", "r²SCAN+rVV10": -1.41}]}]}